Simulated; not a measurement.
{"formula": "Sc6Si2SeS3", "space_group": "C2/m", "property": "Bader charges", "method": {"name": "r²SCAN, with Bader's analysis of the density", "program": "our DFT code", "known_error": "In our tests on over 100 crystals, our DFT code's and VASP's mean charges of an element differed by 0.01 e in the median, and by about 0.3 e at most, in perchlorates, where our DFT code's match a calculation with all the electrons."}, "notes": ["Sites are numbered by element in the order of the structure's list, and are given only where an element's atoms differ by 0.05 e or more.", "A Bader charge is not an oxidation state: in a salt it's usually smaller, and in an alloy it also counts how the atoms share the space.", "Our own script averages the atoms' charges, and gives any maximum of the density on a bond between two like atoms of a non-metal or metalloid to those atoms.", "Electrons between the atoms, as in an electride, count as an atom's unless the density has a maximum there."], "values": {"mean_charges_e": {"Sc": 1.63, "Si": -1.88, "Se": -1.43, "S": -1.52}, "charges_of_unlike_sites_e": {"S1": -1.56, "S2": -1.5}, "mean_basin_volumes_Å3": {"Sc": 11.1, "Si": 28.8, "Se": 28.1, "S": 25.9}}, "structure": {"cell": {"a": 16.511, "b": 3.763, "c": 7.61, "beta": 103.46}, "sites": [["Sc", "4i", 0.1662, 0, 0.585], ["Sc", "4i", 0.1704, 0, 0.0939], ["Sc", "4i", 0.4948, 0, 0.7364], ["Si", "4i", 0.3322, 0, 0.6635], ["Se", "2a", 0, 0, 0], ["S", "2c", 0, 0, 0.5], ["S", "4i", 0.3363, 0, 0.1627]], "relaxed_in": "r²SCAN", "starting_structure": "a calculated one from the Alexandria database"}, "ground_state": {"method": "r²SCAN", "program": "our DFT code", "energy_above_hull_meV_per_atom": 32, "magnetic_order": "none"}, "run_times": {"this_property": ["Our DFT code, r²SCAN single point with Bader charges (12 atoms, 450 k-points): 15 s on 16 vCPUs (AMD EPYC)."]}}